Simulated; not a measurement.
{"formula": "Mg3Si2", "space_group": "C2/c", "property": "optical response and colour of a metal", "method": {"name": "r²SCAN", "program": "dft", "known_error": "In our tests on 21 metals, its reflectance near 633 nm missed the measured one by 4 percentage points in the median, but by 19 to 28 in copper, TiN and AuAl₂, and in an earlier test by 38 in VN."}, "notes": ["The spectrum is that of independent particles, without local fields or spin–orbit coupling. The free electrons' damping isn't calculated, but taken as 0.1 eV. The transitions between bands are smeared by 0.1 eV, and their lifetimes, which would smooth peaks and dips, are left out.", "A reflectance is a flat surface's at normal incidence, and the colour is that of its mirror reflection in daylight. They and ε are means over polarisations. The film is free-standing and has that mean ε, and the sunlight is AM1.5G. The sphere is far smaller than the wavelength, and a value for a range is a mean over photon energy.", "The lowest plasmon is taken as the first energy at which ε₁ rises through zero with an ε₂ under 2, or under 5 if that zero is sharp. The strongest peak of energy loss can lie far higher. Over 8 eV ε₁ often grazes zero, so the plasmon can be many eV wide, and another zero could have counted. Its energy hasn't been tested against measurement."], "caution": "The crystal's structure or ground state is in some doubt; see the notes after the results.", "structure": {"cell": {"a": 8.244, "b": 7.329, "c": 6.516, "beta": 104.12}, "sites": [["Mg", "4e", 0, 0.1407, 0.25], ["Mg", "8f", 0.185, 0.4571, 0.9816], ["Si", "8f", 0.1166, 0.2196, 0.6632]], "relaxed_in": "r²SCAN", "starting_structure": "a calculated one from the Open Quantum Materials Database"}, "values": {"unscreened_plasma_energy_of_free_electrons_eV": 3.47, "least_unscreened_plasma_energy_over_polarisations_eV": 2.71, "polarisation_of_plasmon_and_onset": "in the direction in which the crystal conducts best", "lowest_plasmon_eV": 14.25, "interband_onset_eV": null, "reflectance_percent": {"450 nm": 65, "550 nm": 61, "633 nm": 56, "650 nm": 55}, "permittivity_at_633_nm": {"ε1": 24, "ε2": 36}, "interband_ε2": {"0.5 eV": 21, "0.75 eV": 21, "1 eV": 18, "1.25 eV": 15, "1.5 eV": 17, "2 eV": 38, "3 eV": 24, "5 eV": 5.5}, "colour_CIELAB": {"L*": 82, "a*": -2, "b*": -4, "C*": 5}, "sunlight_absorbed_by_an_opaque_piece_percent": 44, "daylight_through_a_10_nm_film_percent": 9, "width_of_hyperbolic_range_eV": 0.0, "absorption_of_a_small_sphere_in_water_um2_per_um3": {"400 to 700 nm": 7.1, "700 to 1350 nm": 3.9}, "mean_interband_ε2_from_800_to_2500_nm": 19}, "ground_state": {"method": "r²SCAN", "program": "dft", "energy_above_hull_meV_per_atom": 146, "magnetic_order": "none"}, "notes_on_the_results": {"notes": ["The free electrons' plasma energy is 3.47 eV (3.8 perpendicular to the bc plane, 3.8 along b and 2.7 along c). The plasmon is given for light polarised in the direction in which the crystal conducts best. That polarisation's ε₁ first rises through zero at 0.70 eV, but with an ε₂ of 35 that is too damped to count as a plasmon. The lowest zero that is sharp, or has little loss, is the plasmon at 14.25 eV.", "Up to 8 eV, the mean ε₂ of the transitions between bands has a local peak of 42 at 2.2 eV. For light polarised in the direction in which the crystal conducts best, the ε₂ of the transitions between bands is already over 1 at 0.3 eV, the lowest energy that is looked at, so no onset is given. A clear window, in which it stays under 1 just above the plasmon, is looked for only where the plasmon lies under 5 eV.", "At 633 nm, by axis, ε is 16 + 24i at 39° from a, 21 + 21i along b and 34 + 64i at 25° from c. Depending on the polarisation, the reflectance runs from 50 to 68%, a contrast of 18 points.", "Between 0.5 and 5 eV, a small sphere of it in water absorbs with its most prominent peak at 1.12 eV, where its cross-section for each volume is 4.5 μm² per μm³ and ε is 1.5 + 16i for the polarisation that absorbs most. By 5 eV that cross-section has risen further, to 59. The sphere's plasmon needs ε₁ near −3.5 and a small ε₂.", "From 2.17 eV to 2.92 eV, ε₁ is negative for one polarisation and positive for another, and that is the widest of several such stretches. But to count as hyperbolic it has to be larger in size than ε₂ in both, and no such range is 0.05 eV wide. Within that stretch it comes nearest at 2.41 eV, where ε is −20 + 52i at 28° from a and 11 + 30i at 42° from c.", "The remaining notes are on the crystal's structure and ground state.", "Learned potentials relaxed some other structures of this formula and put them higher, and DFT didn't calculate them, so one may still be lower."]}, "run_times": {"this_property": ["r²SCAN single point with independent-particle optics (10 atoms, 320 k-points, 95 bands, k·p interpolation between the k-points): 59 s on 16 vCPUs (Intel Xeon)."]}}